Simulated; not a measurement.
{"material": "FeAl on SiGe(001)", "family": "metallic compounds on silicon and germanium", "design": {"semiconductor": "SiGe", "face": "(001)", "contact": "FeAl"}, "method": "Our DFT code. The contact is strained by up to 7% to fit the semiconductor's face, in up to eight orientations. For each, the learned potential PET-MAD searches where the two crystals end and how their outer atoms lie. Cells are ranked by its interface energy plus its energy for straining 1 nm of the contact. The lowest four, of those within 0.4 J/m² of the lowest, are relaxed in r²SCAN with PAW at 480 eV. Each alternates semiconductor and contact, with no vacuum and two interfaces, which are searched separately. Unless the face is polar, its barrier is the mean of the two. The electrostatic potential in the semiconductor's middle places the bulk's HSE06 band edges against r²SCAN's Fermi level, and the result is the mean over the cells. A cell's k-mesh is shifted to leave out the zone's centre and its other high-symmetry points, so that r²SCAN's narrow gap holds the Fermi level back less. VASP supplied the edges' small steps from the k-mesh to the true extrema, and the valence edge's rise by spin–orbit coupling.", "check_against_measurements": {"summary": "This method failed its comparison with measurements on such contacts. Against published barriers of 12 compound contacts on Si and Ge, half of them sputtered nitrides and most with one reading, it was 0.30 eV off (root mean square). The difference between two contacts was 0.36 eV off, which is worse than the 0.26 eV of predicting none, and had the right sign in only 7 of 18 pairs that differ by 0.2 eV or more. Three of the nitrides, including the worst miss, had an amorphous layer at the interface, which the calculation lacks, but it fails without them too. SiGe and interface energies are unchecked. So these values are this method's, and aren't known to be a real contact's.", "properties": {}}, "no_result": "3 of its 4 cells gave no result, as their electrons didn't reach self-consistency, their distances or energies were impossible, or their runs were lost.", "run_times": ["structure search with the learned potential PET-MAD, 6 runs (105 to 224 atoms): 544 to 1,075 s each on 16 vCPUs (AMD EPYC, Intel Xeon).", "r²SCAN relaxation in our DFT code, with no result, 3 runs: 2,084 to 13,726 s each on 16 vCPUs (AMD EPYC).", "r²SCAN relaxation in our DFT code (166 atoms): 4,509 s on 16 vCPUs (Intel Xeon).", "r²SCAN single point in our DFT code (166 atoms): 573 s on 60 vCPUs (AMD EPYC)."]}